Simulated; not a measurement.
{"formula": "KNaSO4", "space_group": "P3m1", "property": "dielectric response", "method": {"name": "r²SCAN perturbation theory, at 0 K", "program": "dft", "known_error": "In our tests against measurements, in r²SCAN, electronic permittivities of main-group and closed-shell compounds were typically 4% too high (65 crystals)."}, "notes": ["The indices and the reflectance, at normal incidence, hold well below the gap and above the vibrations, and the polarisability is by Clausius and Mossotti's relation. A single permittivity is a mean over directions, and the single index and the reflectance follow from the mean electronic permittivity. The principal indices are listed lowest first, and the birefringence is their spread.", "Tensors have x along a and y in the plane of a and b, and a Born tensor is that of the atom at its site's listed position, with a row for each direction of the field. An element's sites are numbered in the structure's order.", "The listed frequencies are harmonic, at Γ and transverse, with each degenerate set given once, and a negative one is imaginary. Stability away from Γ wasn't calculated.", "The remaining notes are on the crystal's structure and ground state.", "The gap in r²SCAN is typically 20 to 30% too narrow, by our tests."], "structure": {"cell": {"a": 5.581, "c": 7.16}, "sites": [["K", "1a", 0, 0, 0], ["K", "1b", "1/3", "2/3", 0.3328], ["Na", "1a", 0, 0, 0.4988], ["Na", "1c", "2/3", "1/3", 0.7011], ["S", "1b", "1/3", "2/3", 0.7718], ["S", "1c", "2/3", "1/3", 0.2258], ["O", "1b", "1/3", "2/3", 0.9756], ["O", "1c", "2/3", "1/3", 0.0205], ["O", "3d", 0.1891, 0.8109, 0.6981], ["O", "3d", 0.8107, 0.1893, 0.2984]], "relaxed_in": "r²SCAN", "starting_structure": "a calculated one from the Materials Project"}, "values": {"static_permittivity": null, "electronic_permittivity": 2.26, "ionic_permittivity": null, "refractive_index": 1.5, "principal_refractive_indices": [1.501, 1.501, 1.509], "birefringence": 0.008, "reflectance_below_the_gap": 0.04, "electronic_polarisability_Å3_per_formula_unit": 6.82, "static_permittivity_tensor": null, "electronic_permittivity_tensor": [[2.25, 0, 0], [0, 2.25, 0], [0, 0, 2.28]], "born_charges_e": [{"site": "K1", "mean": 1.19, "tensor": [[1.24, 0, 0], [0, 1.24, 0], [0, 0, 1.07]]}, {"site": "K2", "mean": 1.18, "tensor": [[1.13, 0, 0], [0, 1.13, 0], [0, 0, 1.27]]}, {"site": "Na1", "mean": 1.22, "tensor": [[1.22, 0, 0], [0, 1.22, 0], [0, 0, 1.21]]}, {"site": "Na2", "mean": 1.16, "tensor": [[1.12, 0, 0], [0, 1.12, 0], [0, 0, 1.23]]}, {"site": "S1", "mean": 3.24, "tensor": [[3.18, 0, 0], [0, 3.18, 0], [0, 0, 3.38]]}, {"site": "S2", "mean": 3.23, "tensor": [[3.26, 0, 0], [0, 3.26, 0], [0, 0, 3.17]]}, {"site": "O1", "mean": -1.33, "tensor": [[-0.92, 0, 0], [0, -0.92, 0], [0, 0, -2.15]]}, {"site": "O2", "mean": -1.33, "tensor": [[-0.94, 0, 0], [0, -0.94, 0], [0, 0, -2.1]]}, {"site": "O3", "mean": -1.43, "tensor": [[-1.79, 0.46, -0.32], [0.46, -1.26, 0.19], [-0.32, 0.18, -1.23]]}, {"site": "O4", "mean": -1.42, "tensor": [[-1.81, 0.41, -0.35], [0.41, -1.33, 0.2], [-0.32, 0.18, -1.13]]}], "infrared_active_frequencies_cm-1": [38, 63, 85, 131, 136, 138, 157, 170, 175, 197, 216, 238, 438, 446, 606, 607, 609, 624, 993, 998, 1081, 1101, 1169, 1212], "permittivity_that_each_adds": null, "other_optical_frequencies_cm-1": [-110, 153], "highest_polar_longitudinal_frequency_cm-1": 1251}, "measured": ["The measured refractive index is 1.494, for light polarised along c, on a powder (Swanson et al., NBS Monograph 25, Section 6, 1968).", "The measured refractive index is 1.49, for light polarised in the basal plane, on a powder (Swanson et al., NBS Monograph 25, Section 6, 1968).", "An index that is measured with visible or near-infrared light lies above its long-wavelength limit, and the more so the nearer the light is to the gap."], "ground_state": {"method": "r²SCAN", "program": "dft", "energy_above_hull_meV_per_atom": 14, "magnetic_order": "none"}, "notes_on_the_results": {"notes": ["The static permittivity is too unsure to count as a result. A vibration at Γ is imaginary, at 110i cm⁻¹, so in r²SCAN the crystal would distort, unless zero-point motion or heat holds it. The ions' response holds only at a minimum. Moving the atoms along the vibration at 110i cm⁻¹ would lower the space group to P3. As calculated, the static permittivity would be 14.8 in the plane of a and b and 5.02 along c, with a mean of 11.5.", "The lowest optical vibration's kinetic energy is 100% O, and the highest one's 55% O and 45% S.", "By site, the lowest vibration's kinetic energy is 100% O3."]}, "run_times": {"this_property": ["r²SCAN DFPT Γ-point phonons, permittivity and Born charges with their ground state (14 atoms, 4×4×4 k-mesh, further k-points of its own for the field's response): 29 s on 16 vCPUs (AMD EPYC)."]}}